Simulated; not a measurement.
{"material": "amorphous SiO₂/largely crystalline HfO₂ with an oxide layer of 75% Ho and 25% Nb", "family": "dipole layers between amorphous silica and largely crystalline hafnia", "design": {"dopant": "Nb", "codopant": "Ho", "share": 75}, "added_cations_1e14_per_cm2": {"Ho": 5.44, "Nb": 1.81}, "method": "Learned potentials made this structure. NEP89 quenched the two films, and PET-MAD relaxed them, and then, with every mass set to 25 u, melted the middle of the stack at 5000 K, held it at 3200 K for 4.5 ps, cooled it to 1400 K in 9 ps and then to 100 K, and relaxed it. r²SCAN in our DFT code at 500 eV (PAW, Γ point, dipole correction) then relaxed it for up to 12 steps, towards 0.12 eV/Å. Atoms tagged 0 stayed where the potentials put them, and those tagged 2 moved as one body. The undoped stacks' and crystalline oxides' values were calculated beforehand in our DFT code, with the same PAW files. A threshold shift is the vacuum step of a blank, which is the same stack with a layer of HfO₂, less this stack's. The learned potential is poor for open 4f shells, so it melted Y in place of Ho, and only the DFT relaxation tells the two apart. There Ho is trivalent, with its 4f electrons held in the core, so their levels are left out of the gap.", "check_against_measurements": "This method missed its check: for six elements, differences between mean shifts were 0.32 V off, where 0.25 was allowed and predicting no change gives 0.44. That supports a large change's direction, and not its size. The other quantities are unchecked. No measured shift was compared for Ho. No measured shift was compared for Nb.", "limits": "There is no silicon channel, gate metal or fixed charge, and the layer was put at the interface by hand. The potentials have no explicit long-range electrostatics. PET-MAD's energies favour large dipoles more than r²SCAN's do, so it probably exaggerates differences between layers. The slab's free faces can set its gap. The melt's height is fixed by an assumed volume for each oxide, which the added thickness mostly repeats.", "note": "This is one small glass. Its step scatters from glass to glass by 0.6 to 1.2 V, depending on the layer, so only the mean of many is a prediction. A state's shares are as our DFT code divides it among the atoms, and another division would give other shares.", "caution": "Some of these results are doubtful; see the notes after them.", "zero_of_the_shifts": "The blank only adds HfO₂ to HfO₂, which should shift nothing, yet its vacuum step lies 0.26 ± 0.05 V from that of the stack with no layer, for an unknown cause. So the zero of these shifts is unsure by about that much, and those from the blank were mostly more negative than the measured ones.", "threshold_shift_of_all_cells_V": {"mean": -0.393, "standard_error": 0.077, "cells": 127, "mean_from_the_stack_with_no_layer": -0.137}, "r2SCAN": {"vacuum_step_hafnia_less_silica_eV": -1.486, "slab_gap_eV": 3.703, "highest_filled_state_shares": {"O": 0.95, "Si": 0.03, "Hf": 0.0, "Nb": 0.0, "Ho": 0.02}, "lowest_empty_state_shares": {"O": 0.34, "Si": 0.0, "Hf": 0.1, "Nb": 0.54, "Ho": 0.02}, "threshold_shift_V": -0.107, "largest_force_left_eV_per_angstrom": 0.111, "dopants": {"Ho": {"effective_coordination_number": 5.23, "oxygen_bond_angstrom": 2.236, "share_of_its_oxygens_on_Si": 0.32, "share_of_its_oxygens_on_Hf": 0.72}, "Nb": {"effective_coordination_number": 4.75, "oxygen_bond_angstrom": 1.931, "share_of_its_oxygens_on_Si": 0.0, "share_of_its_oxygens_on_Hf": 0.82}}, "Si_O_Si_bridges": 43, "oxygens_on_one_Si": 10, "O_O_bonds": 0}, "structure_from_the_learned_potentials": {"cell_angstrom": [10.5, 10.5, 29.0], "elements": "O O O Si O O Si O O Si Si Si O O Si Si O Si O Si O Si Si Si O O Si O Si O O O Si Si O O Si O O Si O O Si O O O O O O O O O O Si O Si Si O O Si O O O O O O O O Si O O O O O O O Hf Hf Hf Hf Hf Hf O Hf O Hf O O O O Hf O Hf O O O Hf O O Hf O O O O O O Hf Hf O O O O Hf Hf O O O O O O O O O O Hf O O O O O Hf Hf Hf Hf O Hf O Hf O O O O O Hf O O Nb O Ho Ho O O O O O Ho Ho O O Ho O O Ho Nb O O", "tags": "1001000010000011101111011111001000101000010000101111001100011000011101012112222121111112122211222211221111112121212121112122212122112222121212211111111111111111111111", "positions_angstrom": [[6.455, 0.604, 16.253], [1.394, 6.51, 7.272], [8.62, 4.161, 5.015], [0.755, 6.811, 10.919], [8.257, 10.079, 8.555], [5.277, 7.773, 5.487], [3.845, 8.242, 6.055], [9.301, 0.424, 6.453], [5.285, 8.213, 10.03], [4.896, 7.31, 8.765], [1.675, 0.043, 8.641], [8.517, 4.153, 8.143], [9.757, 8.275, 7.186], [2.667, 0.768, 7.604], [8.41, 0.017, 10.145], [7.421, 2.9, 10.458], [2.987, 5.183, 15.719], [6.628, 7.547, 6.341], [4.301, 5.99, 9.51], [3.647, 1.086, 10.614], [3.907, 2.318, 9.62], [10.428, 9.347, 12.036], [4.367, 3.67, 6.058], [5.662, 9.415, 11.015], [8.366, 1.586, 10.694], [10.086, 6.104, 11.834], [9.189, 6.85, 12.967], [1.07, 8.261, 11.594], [2.022, 5.938, 5.89], [6.277, 7.185, 7.908], [9.842, 9.975, 10.657], [3.202, 4.806, 5.923], [3.911, 0.792, 6.593], [8.727, 9.536, 7.104], [6.547, 2.393, 9.231], [3.847, 7.892, 7.659], [7.506, 1.908, 16.256], [3.892, 2.138, 5.635], [4.679, 3.568, 7.647], [0.535, 7.675, 7.993], [0.061, 2.708, 6.184], [6.377, 3.098, 11.728], [7.195, 4.681, 5.685], [7.486, 8.92, 6.273], [1.434, 8.998, 8.237], [0.747, 5.16, 5.173], [1.976, 7.885, 15.716], [3.81, 9.864, 5.812], [0.127, 7.038, 9.432], [7.246, 9.723, 10.949], [5.18, 9.241, 12.551], [4.823, 3.33, 13.93], [7.202, 4.192, 7.223], [10.064, 4.243, 5.835], [9.202, 8.436, 12.673], [3.714, 5.729, 11.038], [5.148, 2.332, 8.576], [7.341, 6.294, 5.624], [0.371, 0.977, 8.439], [4.808, 3.125, 12.324], [2.283, 0.305, 10.165], [2.702, 7.331, 5.3], [9.688, 4.899, 7.286], [8.979, 2.593, 8.26], [5.714, 4.137, 5.207], [2.096, 5.934, 10.899], [3.955, 4.184, 11.479], [8.127, 4.273, 9.783], [9.943, 1.676, 7.308], [4.395, 6.572, 12.202], [5.21, 1.019, 7.589], [4.913, 0.155, 10.343], [10.012, 0.813, 23.985], [1.102, 4.001, 18.178], [8.72, 1.631, 15.28], [1.263, 3.206, 21.969], [3.015, 4.623, 22.45], [1.263, 1.961, 23.557], [8.268, 7.205, 23.56], [7.8, 9.03, 16.204], [6.515, 4.624, 22.45], [8.344, 3.094, 19.682], [4.623, 1.85, 18.46], [6.884, 5.703, 18.476], [3.395, 7.642, 18.405], [1.374, 8.423, 19.66], [6.169, 7.381, 19.185], [8.274, 8.455, 21.978], [0.443, 10.429, 13.077], [1.264, 5.734, 22.17], [10.015, 9.87, 22.463], [1.266, 8.455, 21.977], [1.221, 3.027, 19.927], [3.197, 2.832, 16.484], [10.018, 8.502, 23.939], [3.014, 8.504, 23.933], [8.264, 1.958, 23.555], [3.012, 3.256, 23.925], [6.903, 9.04, 14.508], [0.11, 7.575, 16.082], [10.013, 3.254, 23.93], [4.763, 0.485, 22.166], [10.187, 9.531, 20.163], [1.799, 9.666, 17.904], [6.353, 9.804, 20.261], [7.943, 9.814, 18.102], [4.682, 8.583, 19.762], [4.807, 4.142, 15.806], [4.766, 5.738, 22.162], [0.147, 5.586, 16.602], [6.512, 3.255, 23.921], [3.059, 4.027, 20.273], [3.012, 9.872, 22.459], [2.867, 1.076, 17.562], [3.019, 6.061, 23.978], [8.43, 4.403, 18.017], [8.266, 0.482, 22.171], [1.224, 6.498, 19.758], [8.557, 6.408, 19.471], [6.586, 2.052, 20.023], [3.014, 0.815, 23.981], [10.359, 7.822, 18.08], [1.262, 0.483, 22.172], [4.761, 3.212, 21.966], [6.514, 9.873, 22.458], [6.575, 4.593, 20.206], [6.516, 6.062, 23.977], [9.902, 1.877, 19.656], [8.27, 3.206, 21.969], [8.266, 5.735, 22.166], [6.304, 0.611, 18.625], [4.891, 3.396, 19.716], [4.762, 1.961, 23.551], [4.767, 7.208, 23.556], [10.015, 6.06, 23.982], [10.016, 4.621, 22.454], [5.245, 4.51, 17.962], [1.266, 7.206, 23.561], [10.003, 4.342, 20.312], [6.517, 8.504, 23.93], [2.981, 9.442, 20.406], [4.765, 8.46, 21.974], [6.512, 0.815, 23.979], [10.283, 5.708, 18.685], [6.791, 3.298, 15.87], [3.367, 10.463, 15.884], [1.62, 4.047, 16.253], [9.824, 6.626, 14.459], [8.121, 5.243, 15.359], [10.214, 0.286, 18.186], [2.019, 1.38, 19.334], [7.903, 1.86, 17.861], [7.97, 7.072, 16.661], [3.947, 1.676, 12.143], [7.729, 6.185, 13.263], [8.232, 8.43, 19.788], [0.207, 1.175, 14.761], [5.964, 5.7, 15.373], [4.716, 9.817, 18.128], [5.112, 10.307, 14.479], [0.958, 1.456, 16.793], [4.668, 8.29, 15.491], [5.723, 7.19, 13.682], [3.332, 8.635, 16.752], [9.709, 9.46, 15.906], [0.734, 3.372, 14.814]]}, "structure_after_r2SCAN": {"cell_angstrom": [10.5, 10.5, 29.0], "elements": "O O O Si O O Si O O Si Si Si O O Si Si O Si O Si O Si Si Si O O Si O Si O O O Si Si O O Si O O Si O O Si O O O O O O O O O O Si O Si Si O O Si O O O O O O O O Si O O O O O O O Hf Hf Hf Hf Hf Hf O Hf O Hf O O O O Hf O Hf O O O Hf O O Hf O O O O O O Hf Hf O O O O Hf Hf O O O O O O O O O O Hf O O O O O Hf Hf Hf Hf O Hf O Hf O O O O O Hf O O Nb O Ho Ho O O O O O Ho Ho O O Ho O O Ho Nb O O", "tags": "1001000010000011101111011111001000101000010000101111001100011000011101012112222121111112122211222211221111112121212121112122212122112222121212211111111111111111111111", "positions_angstrom": [[6.699, 0.741, 16.025], [1.394, 6.51, 7.272], [8.62, 4.161, 5.015], [0.863, 6.809, 10.86], [8.257, 10.079, 8.555], [5.277, 7.773, 5.487], [3.845, 8.242, 6.055], [9.301, 0.424, 6.453], [5.287, 8.24, 10.001], [4.896, 7.31, 8.765], [1.675, 0.043, 8.641], [8.517, 4.153, 8.143], [9.757, 8.275, 7.186], [2.667, 0.768, 7.604], [8.468, 0.01, 10.125], [7.468, 2.891, 10.424], [3.255, 5.273, 15.479], [6.628, 7.547, 6.341], [4.369, 5.97, 9.512], [3.684, 1.075, 10.583], [3.904, 2.333, 9.616], [10.626, 9.407, 11.912], [4.367, 3.67, 6.058], [5.712, 9.452, 10.94], [8.405, 1.575, 10.665], [10.188, 6.138, 11.771], [9.326, 6.958, 12.862], [1.223, 8.278, 11.467], [2.022, 5.938, 5.89], [6.277, 7.185, 7.908], [9.933, 9.994, 10.564], [3.202, 4.806, 5.923], [3.911, 0.792, 6.593], [8.727, 9.536, 7.104], [6.551, 2.404, 9.224], [3.847, 7.892, 7.659], [7.767, 2.028, 16.012], [3.892, 2.138, 5.635], [4.679, 3.568, 7.647], [0.535, 7.675, 7.993], [0.061, 2.708, 6.184], [6.462, 3.079, 11.716], [7.195, 4.681, 5.685], [7.486, 8.92, 6.273], [1.434, 8.998, 8.237], [0.747, 5.16, 5.173], [2.232, 7.981, 15.467], [3.81, 9.864, 5.812], [0.157, 7.014, 9.413], [7.305, 9.71, 10.927], [5.216, 9.294, 12.465], [4.981, 3.176, 13.909], [7.202, 4.192, 7.223], [10.064, 4.243, 5.835], [9.403, 8.542, 12.602], [3.792, 5.707, 11.04], [5.148, 2.332, 8.576], [7.341, 6.294, 5.624], [0.371, 0.977, 8.439], [4.898, 3.078, 12.302], [2.318, 0.291, 10.154], [2.702, 7.331, 5.3], [9.688, 4.899, 7.286], [8.979, 2.593, 8.26], [5.714, 4.137, 5.207], [2.176, 5.899, 10.874], [4.04, 4.168, 11.511], [8.153, 4.279, 9.779], [9.943, 1.676, 7.308], [4.478, 6.575, 12.176], [5.21, 1.019, 7.589], [4.975, 0.191, 10.251], [10.32, 0.833, 23.716], [1.352, 4.058, 17.932], [8.963, 1.723, 15.022], [1.571, 3.226, 21.7], [3.323, 4.643, 22.181], [1.571, 1.981, 23.288], [8.576, 7.225, 23.291], [8.052, 9.145, 15.944], [6.823, 4.644, 22.18], [8.632, 3.152, 19.409], [4.881, 1.896, 18.244], [7.19, 5.776, 18.271], [3.685, 7.688, 18.154], [1.656, 8.48, 19.423], [6.477, 7.454, 18.949], [8.582, 8.475, 21.708], [0.718, 10.497, 12.894], [1.572, 5.754, 21.9], [10.324, 9.89, 22.194], [1.574, 8.475, 21.708], [1.496, 3.076, 19.66], [3.422, 2.961, 16.361], [10.327, 8.522, 23.67], [3.322, 8.524, 23.664], [8.572, 1.978, 23.286], [3.32, 3.276, 23.656], [7.109, 9.194, 14.279], [0.372, 7.688, 15.868], [10.321, 3.274, 23.661], [5.071, 0.505, 21.897], [10.473, 9.593, 19.92], [2.062, 9.711, 17.658], [6.664, 9.86, 19.996], [8.242, 9.916, 17.842], [4.986, 8.646, 19.497], [5.035, 4.22, 15.677], [5.074, 5.758, 21.893], [0.489, 5.705, 16.385], [6.82, 3.275, 23.652], [3.347, 4.051, 20.011], [3.32, 9.892, 22.19], [3.119, 1.164, 17.313], [3.327, 6.081, 23.709], [8.729, 4.505, 17.744], [8.574, 0.502, 21.902], [1.525, 6.556, 19.494], [8.845, 6.475, 19.256], [6.878, 2.11, 19.771], [3.322, 0.835, 23.712], [10.597, 7.91, 17.863], [1.57, 0.503, 21.903], [5.069, 3.232, 21.697], [6.822, 9.893, 22.189], [6.881, 4.638, 19.962], [6.824, 6.082, 23.708], [10.172, 1.933, 19.385], [8.578, 3.226, 21.7], [8.575, 5.755, 21.897], [6.584, 0.68, 18.374], [5.183, 3.441, 19.472], [5.07, 1.981, 23.282], [5.075, 7.228, 23.287], [10.323, 6.08, 23.713], [10.324, 4.641, 22.185], [5.534, 4.572, 17.751], [1.574, 7.226, 23.292], [10.293, 4.393, 20.051], [6.825, 8.524, 23.661], [3.281, 9.491, 20.14], [5.073, 8.48, 21.705], [6.82, 0.835, 23.71], [10.567, 5.78, 18.444], [7.07, 3.432, 15.648], [3.618, 10.56, 15.662], [1.859, 4.173, 16.006], [9.977, 6.692, 14.333], [8.255, 5.377, 15.166], [10.509, 0.344, 17.946], [2.216, 1.399, 19.058], [8.175, 1.965, 17.607], [8.175, 7.191, 16.443], [4.035, 1.634, 12.111], [7.847, 6.348, 13.131], [8.534, 8.506, 19.508], [0.441, 1.31, 14.519], [6.126, 5.798, 15.168], [5.012, 9.872, 17.871], [5.327, 10.468, 14.289], [1.202, 1.499, 16.525], [4.934, 8.425, 15.298], [5.859, 7.323, 13.543], [3.577, 8.713, 16.537], [9.965, 9.545, 15.656], [1.022, 3.453, 14.564]]}, "notes_on_the_results": {"known_limit": "Where our DFT code holds a lanthanide's 4f shell in the core, it uses pslibrary's PAW files with an added f projector. That projector was set by agreement with VASP, so a repeat in VASP isn't wholly independent. "}, "run_times": ["melt and quench of 2 cells with the learned potential PET-MAD, 64 runs (166 atoms): 2,017 to 4,886 s each on 4 vCPUs (AMD EPYC, Intel Xeon).", "r²SCAN relaxation in our DFT code, 128 runs (166 atoms): 128 to 1,450 s each on 16 vCPUs (AMD EPYC, Intel Xeon).", "HSE06 single point in our DFT code, 4 runs (166 atoms): 413 to 630 s each on 16 vCPUs (AMD EPYC)."]}